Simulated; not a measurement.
{"formula": "Ba5Au2O2", "space_group": "C2/m", "property": "plasma frequency and Fermi velocity", "method": {"name": "r²SCAN+rVV10", "program": "The DFT code and BoltzTraP2 26.3.1", "known_error": "In our tests on 28 metals, its plasma frequencies missed the measured ones by 13% in the median and were mostly too high, most of all in the magnets Fe and FeSn, at 1.7 and 2.6 times the measured."}, "notes": ["BoltzTraP2 interpolated the bands from 4460 irreducible k-points. The sums over the Fermi surface are at 300 K, without spin–orbit coupling. The plasma frequency is Drude's, unscreened. All electrons are taken to have one mean free path λ, which isn't calculated. Correlations that make electrons heavier are left out."], "structure": {"cell": {"a": 13.892, "b": 5.538, "c": 7.745, "beta": 111.21}, "sites": [["Ba", "2a", 0, 0, 0], ["Ba", "4i", 0.1503, 0, 0.5519], ["Ba", "4i", 0.3406, 0, 0.1114], ["Au", "4i", 0.3995, 0, 0.7115], ["O", "4i", 0.1554, 0, 0.8753]], "relaxed_in": "r²SCAN+rVV10", "starting_structure": "a calculated one from the Alexandria database"}, "values": {"plasma_frequency_eV": 1.92, "rms_fermi_velocity_1e5_m_per_s": 3.08, "resistivity_times_mean_free_path_1e-16_ohm_m2": 43.1, "lowest_plasma_frequency_eV": 1.84, "highest_plasma_frequency_eV": 2.04, "resistivity_times_mean_free_path_along_best_axis_1e-16_ohm_m2": 39.7, "resistivity_times_mean_free_path_along_worst_axis_1e-16_ohm_m2": 45.6}, "ground_state": {"method": "r²SCAN+rVV10", "program": "dft", "energy_above_hull_meV_per_atom": 83, "magnetic_order": "none"}, "notes_on_the_results": {"notes": ["The plasma frequency is 2.04 eV at 14° from a, 1.87 along b and 1.84 at 14° from the normal to the ab plane, with a root mean square of 1.92. On their own k-mesh, these sums have 0.46 states per eV and atom at the Fermi level.", "The resistivity times λ is 39.7 × 10⁻¹⁶ Ω m² at 8° from a, 44.6 along b and 45.6 at 8° from the normal to the ab plane, with a harmonic mean of 43.1."]}, "run_times": {"this_property": ["r²SCAN+rVV10 single point with band energies, 11 runs (9 atoms, 200 k-points): from 11 s (bands at 86 k-points) to 44 s (bands at 1,598 k-points) on 16 vCPUs (AMD EPYC), summing to 4.7 min.", "BoltzTraP2, band interpolation and Boltzmann transport, 4 runs (9 atoms, 5 bands): from 2 s (86 irreducible k-points) to 11 s (1,598 irreducible k-points) on 4 vCPUs (AMD EPYC), summing to 18 s.", "BoltzTraP2, band interpolation and Boltzmann transport (9 atoms, 5 bands, 4,460 irreducible k-points): 43 s on 32 vCPUs (AMD EPYC).", "Together these used 1.7 vCPU-hours."]}}